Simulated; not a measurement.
{"material": "CuZn on AlN(0001)", "family": "contacts to nitride semiconductors", "design": {"semiconductor": "AlN", "face": "(0001)", "contact": "CuZn"}, "name": "CuZn on AlN(0001)", "semiconductor": "AlN", "semiconductor_face": "(0001)", "contact": "CuZn", "contact_structure": "relaxed from COD 9008814", "contact_space_group": "Pm-3m", "spin": "none, so any magnetic order is left out", "terminating_element": null, "segregated_element": null, "method": "Periodic cells of alternating semiconductor and contact, each with two interfaces and its own orientation of the contact, which takes the strain. The learned potential PET-MAD chose each cell's endings and arrangement. Our DFT code then relaxed all but the semiconductor's middle in r²SCAN (PAW, 480 eV). A barrier joins r²SCAN's Fermi level to the bulk's HSE06 band edges through the electrostatic potential in that middle, with spin–orbit coupling in the valence edge. It is the named face's, and the interface energy is the mean of that face's and the opposite one's. The interface energy is against the bulk semiconductor and the strained contact, whose strain energy is the learned potential's, at the chemical potentials given, which are in the middle of any range that is left free, and against the pure element for any added atoms. That with no reservoir has each cell at the potentials that favour it least, of those that the two crystals allow. A relaxation has settled once its forces are under 0.12 eV/Å and the next step promises under 0.03 eV, or once they are under 0.35 eV/Å and two steps have gained under 0.03 eV.", "check_against_measurements": {"summary": "This method failed its comparison with measurements on such contacts. Against published electron barriers of 13 contacts on GaN and AlN, it was 1.16 eV off (root mean square), though studies of n-type and p-type layers differ by more than that among themselves. Within one study, the difference between two contacts was 1.00 eV off, which is worse than the 0.42 eV of predicting none. AlGaN₂, BN, most compounds and interface energies are unchecked. That comparison came before the search was made to favour stoichiometric faces, and a rerun of most of its cases was still worse than predicting none. The calculated gaps of GaN and AlN are 3.15 and 5.61 eV, against a measured 3.43 (Liu et al., MRS Proceedings) and 6.02 (Physical Review B 82, 075208, 2010). So these values are this method's, and aren't known to be a real contact's.", "properties": {}}, "notes": ["with one cell, the barrier is that of the arrangement found, and another search could give a different one", "on this polar face the barrier is rough, as the potential's slope in the semiconductor's middle is followed in a straight line to the face", "every interface is clean and at 0 K; the search lets the outer 3 to 4 Å of each crystal mix, which for a reactive metal can take up most or all of the contact, as that may be only 11 Å thick", "the search is short and can miss the lowest arrangement, and the barriers have no image lowering or band bending", "the k-mesh is shifted to leave out the zone's centre, so states at a band's very edge aren't sampled; a negative barrier means that the Fermi level lies in the band, and its size is rough", "VASP supplied the band edges' small steps from the k-mesh to the true extrema, and the spin–orbit shift", "in choosing the cells, any more or less N than a stoichiometric face has was priced at whichever end of the semiconductor's range of chemical potentials favours it least", "the search could add or remove outer atoms, so the element that meets the contact needn't be the one that usually ends this face"], "electron_barrier_eV": 2.21, "hole_barrier_eV": 3.4, "hse06_band_gap_eV": 5.61, "interface_energy_J_per_m2": 2.27, "interface_energy_with_no_reservoir_J_per_m2": 2.3, "values_are": "means over the cells", "cells_without_a_result": 0, "barrier_standard_error_eV": 0.27, "barrier_standard_error_is": "from the 0.27 eV by which such a contact's cells usually scatter", "chemical_potentials_against_the_elements_eV": {"Al": -1.63, "N": -1.63, "Cu": -0.11, "Zn": -0.11}, "cells": [{"contact_face": "(111)", "contact_strains_percent": [-0.5, -0.5], "area_angstrom2": 58.5, "formula": "Al63Cu29N63Zn31", "electron_barrier_eV": 2.21, "hole_barrier_eV": 3.4, "interface_energy_J_per_m2": 2.27, "rough_electron_barrier_at_the_opposite_face_eV": 3.74, "k_mesh": [4, 4, 1], "largest_force_eV_per_angstrom": 0.036, "relaxation_settled": true, "thickest_mixed_layer_angstrom": 0.0, "contact_atoms": 60, "contact_atoms_over_3.6_angstrom_from_the_semiconductors": 42, "structure_from_the_learned_potential": {"lattice_angstrom": [[-1.553, 8.069, 0.0], [-6.212, -5.38, 0.0], [0.427, 0.487, 36.094]], "species": ["Cu", "Cu", "Cu", "Cu", "Zn", "Zn", "Zn", "Cu", "Zn", "Cu", "Zn", "Zn", "Zn", "Cu", "N", "N", "N", "N", "N", "N", "N", "Al", "Al", "Al", "Al", "Al", "Al", "Al", "N", "N", "N", "N", "N", "N", "N", "Al", "Al", "Al", "Al", "Al", "Al", "Al", "N", "N", "N", "N", "N", "N", "N", "Al", "Al", "Al", "Al", "Al", "Al", "Al", "N", "N", "N", "N", "N", "N", "N", "Al", "Al", "Al", "Al", "Al", "Al", "Al", "N", "N", "N", "N", "N", "N", "N", "Al", "Al", "Al", "Al", "Al", "Al", "Al", "N", "N", "N", "N", "N", "N", "N", "Al", "Al", "Al", "Al", "Al", "Al", "Al", "N", "N", "N", "N", "N", "N", "N", "Al", "Al", "Al", "Al", "Al", "Al", "Al", "N", "N", "N", "N", "N", "N", "N", "Al", "Al", "Al", "Al", "Al", "Al", "Al", "N", "N", "N", "N", "N", "N", "N", "Al", "Al", "Al", "Al", "Al", "Al", "Al", "Cu", "Cu", "Cu", "Zn", "Zn", "Zn", "Zn", "Cu", "Cu", "Cu", "Zn", "Zn", "Zn", "Zn", "Cu", "Cu", "Cu", "Cu", "Zn", "Zn", "Zn", "Zn", "Cu", "Cu", "Cu", "Cu", "Zn", "Zn", "Zn", "Zn", "Cu", "Cu", "Cu", "Cu", "Zn", "Zn", "Zn", "Zn", "Cu", "Cu", "Cu", "Cu", "Zn", "Zn", "Zn", "Zn"], "cartesian_positions_angstrom": [[-2.831, 7.124, -14.097], [-4.786, 0.61, -14.252], [-5.449, 4.386, -14.179], [-2.844, 2.948, -13.885], [-6.737, -3.906, -13.685], [-1.214, 5.18, -13.625], [-3.548, -1.342, -13.312], [-3.296, 5.17, -12.299], [-4.669, 2.6, -12.279], [-2.827, 0.673, -12.286], [-4.785, -3.088, -12.057], [-1.768, 7.6, -12.054], [-1.541, 3.008, -11.99], [-5.597, 0.061, -12.075], [-3.121, 5.369, -10.289], [-3.092, 0.034, -10.317], [-4.672, 2.686, -10.274], [-1.556, 8.04, -10.201], [-4.68, -2.722, -10.187], [-6.193, -0.003, -10.237], [-1.542, 2.712, -10.119], [-4.644, 4.468, -9.672], [-1.595, -0.915, -9.682], [-1.553, 4.531, -9.652], [-4.632, -0.895, -9.7], [-6.226, -3.614, -9.612], [-3.12, 1.793, -9.662], [-6.198, 1.78, -9.658], [-4.652, 4.475, -7.768], [-1.565, -0.902, -7.774], [-1.552, 4.502, -7.754], [-4.647, -0.902, -7.784], [-6.214, -3.599, -7.734], [-3.115, 1.792, -7.762], [-6.207, 1.794, -7.76], [-1.558, 2.698, -7.18], [-6.199, -0.002, -7.177], [-4.653, -2.693, -7.179], [-3.11, 5.381, -7.168], [-3.108, -0.0, -7.173], [-0.006, -0.015, -7.169], [-4.661, 2.69, -7.165], [-4.658, -2.69, -5.276], [-6.207, -0.003, -5.274], [-3.106, -0.001, -5.272], [-4.659, 2.69, -5.268], [-0.002, -0.007, -5.27], [-1.555, 2.69, -5.275], [-3.108, 5.379, -5.27], [-6.213, -3.588, -4.688], [-1.552, 4.483, -4.685], [-4.658, -0.899, -4.681], [-6.212, 1.79, -4.681], [-1.555, -0.898, -4.679], [-3.106, 1.793, -4.682], [-4.66, 4.483, -4.68], [-6.212, -3.586, -2.781], [-1.553, 4.483, -2.781], [-4.659, -0.897, -2.781], [-6.212, 1.793, -2.781], [-1.553, -0.897, -2.781], [-3.106, 1.793, -2.781], [-4.659, 4.483, -2.781], [-4.659, -2.69, -2.193], [-6.212, 0.0, -2.193], [-3.106, 0.0, -2.193], [-4.659, 2.69, -2.193], [0.0, 0.0, -2.193], [-1.553, 2.69, -2.193], [-3.106, 5.38, -2.193], [-4.659, -2.69, -0.294], [-6.212, 0.0, -0.294], [-3.106, 0.0, -0.294], [-4.659, 2.69, -0.294], [0.0, 0.0, -0.294], [-1.553, 2.69, -0.294], [-3.106, 5.38, -0.294], [-6.212, -3.586, 0.294], [-1.553, 4.483, 0.294], [-4.659, -0.897, 0.294], [-6.212, 1.793, 0.294], [-1.553, -0.897, 0.294], [-3.106, 1.793, 0.294], [-4.659, 4.483, 0.294], [-6.212, -3.586, 2.193], [-1.553, 4.483, 2.193], [-4.659, -0.897, 2.193], [-6.212, 1.793, 2.193], [-1.553, -0.897, 2.193], [-3.106, 1.793, 2.193], [-4.659, 4.483, 2.193], [-4.659, -2.69, 2.781], [-6.212, 0.0, 2.781], [-3.106, 0.0, 2.781], [-4.659, 2.69, 2.781], [0.0, 0.0, 2.781], [-1.553, 2.69, 2.781], [-3.106, 5.38, 2.781], [-4.658, -2.688, 4.691], [-6.211, -0.002, 4.696], [-3.103, -0.004, 4.688], [-4.656, 2.69, 4.699], [-0.007, 0.001, 4.697], [-1.554, 2.689, 4.689], [-3.105, 5.387, 4.692], [-6.212, -3.582, 5.26], [-1.558, 4.481, 5.258], [-4.651, -0.895, 5.262], [-6.218, 1.794, 5.252], [-1.559, -0.895, 5.277], [-3.098, 1.783, 5.258], [-4.655, 4.491, 5.256], [-3.094, 1.772, 7.172], [-6.221, 1.799, 7.169], [-4.65, 4.495, 7.17], [-1.563, 4.478, 7.172], [-4.647, -0.893, 7.181], [-6.21, -3.576, 7.18], [-1.561, -0.891, 7.219], [-4.643, 2.69, 7.669], [-6.214, -0.009, 7.702], [-1.559, 2.688, 7.744], [-0.003, 0.017, 7.73], [-4.653, -2.684, 7.735], [-3.1, 5.378, 7.758], [-3.118, 0.003, 7.795], [-4.632, 2.687, 9.566], [-6.218, 0.003, 9.599], [-1.575, 2.682, 9.669], [-4.64, -2.695, 9.66], [-6.209, -5.353, 9.685], [-3.101, 5.375, 9.715], [-3.135, -0.002, 9.804], [-6.164, 1.791, 10.112], [-4.653, 4.449, 10.209], [-1.534, -0.902, 10.274], [-1.53, 4.487, 10.296], [-3.131, 1.828, 10.305], [-6.226, -3.537, 10.297], [-4.729, -0.925, 10.331], [-7.419, 2.495, 12.099], [-4.844, 2.866, 12.264], [-6.38, -1.605, 12.31], [-5.646, 0.668, 12.548], [-2.596, 3.359, 12.755], [-4.764, -3.36, 12.565], [-1.999, -0.702, 12.907], [-1.775, 5.623, 13.107], [-0.944, 1.58, 13.207], [-4.374, -1.146, 13.707], [-3.501, 1.237, 13.936], [-4.233, 5.029, 13.958], [-7.595, 2.406, 14.557], [-6.892, -1.604, 14.663], [-5.851, 0.633, 15.002], [-3.081, 3.296, 15.392], [-5.105, -3.318, 15.011], [-2.41, -0.738, 15.337], [-5.5, 2.84, 16.081], [-2.157, 5.598, 15.747], [-4.767, -1.201, 16.291], [-1.363, 1.522, 15.758], [-7.237, -1.673, 17.168], [-3.772, 1.1, 16.553], [-7.995, 2.357, 17.064], [-4.546, 5.1, 16.543], [-6.229, 0.63, 17.509], [-3.471, 3.234, 17.88], [-5.444, -3.441, 17.511], [-2.666, -0.8, 17.837], [-1.68, 1.494, 18.271], [-5.16, -1.272, 18.826], [-2.454, 5.507, 18.29], [-5.904, 2.763, 18.801], [-7.548, -1.74, 19.735], [-4.136, 0.998, 19.168], [-8.302, 2.303, 19.535], [-4.922, 5.062, 19.173], [-2.955, -0.861, 20.338], [-5.745, -3.496, 20.015], [-3.934, 3.152, 20.371], [-6.522, 0.574, 20.035], [-2.074, 1.412, 20.824], [-5.275, -1.297, 21.354], [-2.818, 5.444, 20.849], [-6.204, 2.72, 21.458]]}, "structure_relaxed_in_r2scan": {"lattice_angstrom": [[-1.553, 8.069, 0.0], [-6.212, -5.38, 0.0], [0.495, 0.551, 36.05]], "species": ["Cu", "Cu", "Cu", "Cu", "Zn", "Zn", "Zn", "Cu", "Zn", "Cu", "Zn", "Zn", "Zn", "Cu", "N", "N", "N", "N", "N", "N", "N", "Al", "Al", "Al", "Al", "Al", "Al", "Al", "N", "N", "N", "N", "N", "N", "N", "Al", "Al", "Al", "Al", "Al", "Al", "Al", "N", "N", "N", "N", "N", "N", "N", "Al", "Al", "Al", "Al", "Al", "Al", "Al", "N", "N", "N", "N", "N", "N", "N", "Al", "Al", "Al", "Al", "Al", "Al", "Al", "N", "N", "N", "N", "N", "N", "N", "Al", "Al", "Al", "Al", "Al", "Al", "Al", "N", "N", "N", "N", "N", "N", "N", "Al", "Al", "Al", "Al", "Al", "Al", "Al", "N", "N", "N", "N", "N", "N", "N", "Al", "Al", "Al", "Al", "Al", "Al", "Al", "N", "N", "N", "N", "N", "N", "N", "Al", "Al", "Al", "Al", "Al", "Al", "Al", "N", "N", "N", "N", "N", "N", "N", "Al", "Al", "Al", "Al", "Al", "Al", "Al", "Cu", "Cu", "Cu", "Zn", "Zn", "Zn", "Zn", "Cu", "Cu", "Cu", "Zn", "Zn", "Zn", "Zn", "Cu", "Cu", "Cu", "Cu", "Zn", "Zn", "Zn", "Zn", "Cu", "Cu", "Cu", "Cu", "Zn", "Zn", "Zn", "Zn", "Cu", "Cu", "Cu", "Cu", "Zn", "Zn", "Zn", "Zn", "Cu", "Cu", "Cu", "Cu", "Zn", "Zn", "Zn", "Zn"], "cartesian_positions_angstrom": [[-2.824, 7.12, -14.044], [-4.829, 0.538, -14.251], [-5.456, 4.334, -14.133], [-2.84, 2.933, -13.825], [-6.755, -3.931, -13.637], [-1.24, 5.165, -13.585], [-3.534, -1.386, -13.287], [-3.343, 5.098, -12.295], [-4.681, 2.634, -12.24], [-2.866, 0.667, -12.281], [-4.829, -3.058, -12.053], [-1.653, 7.563, -12.051], [-1.451, 3.03, -11.978], [-5.616, 0.06, -12.056], [-3.124, 5.371, -10.282], [-3.092, 0.046, -10.301], [-4.673, 2.69, -10.243], [-1.549, 8.037, -10.193], [-4.685, -2.715, -10.169], [-6.19, 0.002, -10.209], [-1.54, 2.723, -10.101], [-4.648, 4.478, -9.673], [-1.594, -0.911, -9.698], [-1.558, 4.536, -9.645], [-4.628, -0.891, -9.688], [-6.229, -3.61, -9.608], [-3.115, 1.804, -9.662], [-6.195, 1.783, -9.641], [-4.653, 4.479, -7.758], [-1.565, -0.899, -7.773], [-1.552, 4.507, -7.738], [-4.646, -0.9, -7.767], [-6.214, -3.6, -7.72], [-3.114, 1.796, -7.75], [-6.207, 1.795, -7.74], [-1.558, 2.7, -7.181], [-6.199, -0.0, -7.173], [-4.654, -2.692, -7.178], [-3.111, 5.386, -7.168], [-3.105, 0.003, -7.174], [-0.007, -0.015, -7.168], [-4.658, 2.693, -7.163], [-4.657, -2.689, -5.269], [-6.206, -0.002, -5.266], [-3.104, 0.002, -5.267], [-4.659, 2.692, -5.261], [-0.003, -0.006, -5.263], [-1.555, 2.693, -5.27], [-3.108, 5.382, -5.264], [-6.213, -3.586, -4.692], [-1.552, 4.485, -4.689], [-4.656, -0.897, -4.685], [-6.211, 1.792, -4.685], [-1.555, -0.897, -4.682], [-3.105, 1.795, -4.686], [-4.66, 4.485, -4.684], [-6.212, -3.586, -2.781], [-1.553, 4.483, -2.781], [-4.659, -0.897, -2.781], [-6.212, 1.793, -2.781], [-1.553, -0.897, -2.781], [-3.106, 1.793, -2.781], [-4.659, 4.483, -2.781], [-4.659, -2.69, -2.193], [-6.212, 0.0, -2.193], [-3.106, 0.0, -2.193], [-4.659, 2.69, -2.193], [0.0, 0.0, -2.193], [-1.553, 2.69, -2.193], [-3.106, 5.38, -2.193], [-4.659, -2.69, -0.294], [-6.212, 0.0, -0.294], [-3.106, 0.0, -0.294], [-4.659, 2.69, -0.294], [0.0, 0.0, -0.294], [-1.553, 2.69, -0.294], [-3.106, 5.38, -0.294], [-6.212, -3.586, 0.294], [-1.553, 4.483, 0.294], [-4.659, -0.897, 0.294], [-6.212, 1.793, 0.294], [-1.553, -0.897, 0.294], [-3.106, 1.793, 0.294], [-4.659, 4.483, 0.294], [-6.212, -3.586, 2.193], [-1.553, 4.483, 2.193], [-4.659, -0.897, 2.193], [-6.212, 1.793, 2.193], [-1.553, -0.897, 2.193], [-3.106, 1.793, 2.193], [-4.659, 4.483, 2.193], [-4.659, -2.69, 2.781], [-6.212, 0.0, 2.781], [-3.106, 0.0, 2.781], [-4.659, 2.69, 2.781], [0.0, 0.0, 2.781], [-1.553, 2.69, 2.781], [-3.106, 5.38, 2.781], [-4.663, -2.688, 4.685], [-6.216, -0.005, 4.69], [-3.108, -0.005, 4.682], [-4.661, 2.69, 4.692], [-0.012, 0.001, 4.69], [-1.558, 2.689, 4.684], [-3.108, 5.385, 4.684], [-6.216, -3.583, 5.265], [-1.565, 4.48, 5.267], [-4.657, -0.896, 5.271], [-6.223, 1.793, 5.254], [-1.565, -0.897, 5.284], [-3.104, 1.782, 5.263], [-4.659, 4.492, 5.261], [-3.103, 1.773, 7.166], [-6.232, 1.795, 7.154], [-4.657, 4.494, 7.163], [-1.576, 4.476, 7.173], [-4.656, -0.894, 7.18], [-6.214, -3.579, 7.172], [-1.572, -0.896, 7.208], [-4.659, 2.689, 7.68], [-6.227, -0.008, 7.718], [-1.562, 2.682, 7.759], [-0.013, 0.011, 7.747], [-4.659, -2.688, 7.756], [-3.113, 5.377, 7.79], [-3.123, 0.002, 7.816], [-4.656, 2.685, 9.55], [-6.239, -0.002, 9.6], [-1.569, 2.671, 9.664], [-4.643, -2.691, 9.664], [-6.226, -5.362, 9.66], [-3.116, 5.373, 9.731], [-3.139, 0.012, 9.786], [-6.183, 1.792, 10.143], [-4.669, 4.429, 10.25], [-1.545, -0.894, 10.319], [-1.543, 4.469, 10.31], [-3.148, 1.849, 10.302], [-6.22, -3.562, 10.316], [-4.734, -0.914, 10.327], [-7.339, 2.448, 12.204], [-4.789, 2.868, 12.324], [-6.352, -1.616, 12.312], [-5.593, 0.651, 12.537], [-2.531, 3.314, 12.741], [-4.737, -3.385, 12.576], [-1.899, -0.714, 12.925], [-1.705, 5.577, 13.251], [-0.851, 1.569, 13.3], [-4.32, -1.159, 13.65], [-3.452, 1.205, 13.969], [-4.193, 5.03, 13.986], [-7.573, 2.393, 14.644], [-6.855, -1.626, 14.699], [-5.799, 0.623, 14.985], [-3.054, 3.284, 15.389], [-5.058, -3.326, 15.021], [-2.402, -0.75, 15.327], [-5.457, 2.827, 16.126], [-2.144, 5.598, 15.799], [-4.724, -1.205, 16.283], [-1.345, 1.5, 15.792], [-7.188, -1.672, 17.187], [-3.746, 1.084, 16.589], [-7.945, 2.365, 17.124], [-4.533, 5.096, 16.601], [-6.196, 0.635, 17.504], [-3.43, 3.238, 17.88], [-5.416, -3.45, 17.526], [-2.614, -0.794, 17.828], [-1.675, 1.502, 18.276], [-5.122, -1.266, 18.822], [-2.421, 5.496, 18.302], [-5.846, 2.781, 18.835], [-7.506, -1.735, 19.757], [-4.096, 1.016, 19.171], [-8.263, 2.314, 19.553], [-4.892, 5.079, 19.227], [-2.912, -0.829, 20.323], [-5.742, -3.5, 20.016], [-3.844, 3.175, 20.38], [-6.489, 0.58, 20.012], [-2.025, 1.432, 20.88], [-5.226, -1.294, 21.324], [-2.769, 5.488, 20.874], [-6.147, 2.739, 21.429]]}}], "run_times": ["structure search with the learned potential PET-MAD (186 atoms): 861 s on 16 vCPUs (AMD EPYC).", "r²SCAN relaxation in our DFT code (186 atoms): 364 s on 16 vCPUs (Intel Xeon).", "r²SCAN single point in our DFT code (186 atoms): 2,021 s on 16 vCPUs (Intel Xeon)."]}